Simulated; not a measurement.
{"formula": "Zn3GaAlSe6", "space_group": "R3", "property": "Bader charges", "method": {"name": "r²SCAN, with Bader's analysis of the density", "program": "our DFT code", "known_error": "In our tests on over 100 crystals, our DFT code's and VASP's mean charges of an element differed by 0.01 e in the median, and by about 0.3 e at most, in perchlorates, where our DFT code's match a calculation with all the electrons."}, "notes": ["Sites are numbered by element in the order of the structure's list, and are given only where an element's atoms differ by 0.05 e or more.", "A Bader charge is not an oxidation state: in a salt it's usually smaller, and in an alloy it also counts how the atoms share the space.", "Our own script averages the atoms' charges, and gives any maximum of the density on a bond between two like atoms of a non-metal or metalloid to those atoms.", "The remaining notes are on the crystal's structure and ground state.", "The gap in r²SCAN is typically 20 to 30% too narrow, by our tests."], "structure": {"cell": {"a": 6.867, "c": 19.354}, "sites": [["Zn", "9b", 0.0057, 0.3154, 0], ["Ga", "3a", 0, 0, 0.1647], ["Al", "3a", 0, 0, 0.5006], ["Se", "3a", 0, 0, 0.2907], ["Se", "3a", 0, 0, 0.6261], ["Se", "3a", 0, 0, 0.9478], ["Se", "9b", 0.0005, 0.3363, 0.127]], "relaxed_in": "r²SCAN", "starting_structure": "a calculated one, made by putting other elements into a structure from the Materials Project or the Crystallography Open Database and relaxing it with the learned potential PET-OMat"}, "values": {"mean_charges_e": {"Zn": 0.82, "Ga": 1.11, "Al": 2.22, "Se": -0.96}, "charges_of_unlike_sites_e": {"Se1": -0.83, "Se2": -1.09, "Se3": -0.78, "Se4": -1.03}, "mean_basin_volumes_Å3": {"Zn": 14.6, "Ga": 14.5, "Al": 6.5, "Se": 33.1}}, "ground_state": {"method": "r²SCAN", "program": "our DFT code", "energy_above_hull_meV_per_atom": 22, "magnetic_order": "none"}, "run_times": {"this_property": ["Our DFT code, r²SCAN single point with Bader charges (11 atoms, 196 k-points): 40 s on 4 vCPUs (AMD EPYC)."]}}